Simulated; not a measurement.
{"reaction": "AlMeCl2(PH3) → AlMeCl2 + PH3", "what": "Loss of PH3 from dichloro(methyl)(phosphine)aluminium as a neutral molecule, in the gas", "ligands": {"Me": "methyl", "PH3": "phosphine"}, "about": "Each species is calculated as one uncharged molecule in vacuum, in its lowest form found, whatever its form in a real solid, liquid or vapour. Molecules are chosen to fill series, and some have never been made.", "series": ["Loss of L from AlMeCl2L as a neutral molecule, in the gas"], "method": {"program": "The DFT code, in Gaussian basis sets, with all electrons and scalar relativity (X2C).", "structures": "Shapes, conformers and spins were searched with the learned potential OrbMol-v2. The lowest few of each spin were then relaxed in PBE0-D3(BJ), which also gave the harmonic vibrations. That used x2c-TZVPPall on C and H, and the energies' basis on other atoms.", "energies": "Single points on those structures, each with a search for lower electronic states, in x2c-TZVPPall (quadruple zeta from K on) with added diffuse functions, and with no counterpoise correction. Open shells are unrestricted, and so is a singlet where that lowers it. Each species has the spin that is lowest in ωB97M-V, which is the main method. ωB97M(2) is a double hybrid.", "CCSD(T)": "On restricted Hartree–Fock orbitals, in x2c-TZVPPall, plus MP2's change on going to x2c-QZVPPall with added diffuse functions. Hf to Hg instead have cc-pwCVTZ-PP and cc-pwCVQZ-PP, with core potentials. The valence is correlated, with any shells just under it, and the rest is frozen. It isn't extrapolated to a complete basis.", "thermal_terms": "An ideal gas at 1 bar, of rigid rotors with PBE0-D3(BJ)'s unscaled harmonic vibrations. The entropy of modes under about 100 cm⁻¹ is damped by Grimme's formula. Only one conformer counts, so entropies and free energies of floppy molecules are rough. All the methods share these terms, and the spin–orbit shift.", "charges_and_bond_orders": "Intrinsic charges and spin populations come from the DFT code's own form of intrinsic atomic orbitals, and bond orders are Wiberg–Mayer indices in similar orbitals.", "spin_orbit_coupling": "Only degenerate radicals' first-order lowering is counted, from their PBE0 orbitals, or for a free atom from the DFT code's built-in PBE atom."}, "check_against_measurements": "On 25 measured binding enthalpies of neutral ligands (mostly CO on transition metals, and amines and ethers on group 13), ωB97M-V is off by a mean of 13 kJ/mol (12%), and misses the marks that were set beforehand. Its changes between like molecules are 52% off, and 23 of the 27 clear ones have the right sign. The other methods' mean errors are PBE0-D3(BJ) 14% (a miss), r²SCAN-D4 17% (a miss), ωB97M(2) 27% (a miss), CCSD(T) 9.9% on 18. CCSD(T)'s leaves out 2 cases with a free Cu atom or opposed spins, withheld by a rule made after this check showed that such values can be far off.", "check_of_the_search": "Of 139 random reactions that were searched again, with 2.5 times the effort and other random starts, 0 of 263 species and 2 of 32 saddles came out over 4 kJ/mol lower. The largest fall in a barrier was 41 kJ/mol (13%). The reaction enthalpies moved by a mean of 0.1 kJ/mol (0.04%). That leaves out 1 whose repeat hadn't ended.", "products_less_reactants": {"enthalpy_at_298_K_kJ_per_mol": {"ωB97M-V": 56.5, "PBE0-D3(BJ)": 68.0, "r²SCAN-D4": 63.9, "ωB97M(2)": 57.9, "CCSD(T)": 57.9}, "agreement": "The 5 values agree on its sign. They span 12 kJ/mol, or 20% of ωB97M-V's.", "its_parts_kJ_per_mol": {"ωB97M-V electronic energy": 63.6, "spin–orbit shift": 0.0, "PBE0-D3(BJ) zero-point energy": -8.2, "heating to 298 K": 1.1}, "PBE0-D3(BJ)_entropy_at_298_K_J_per_mol_K": 145, "ωB97M-V_Gibbs_energy_at_1_bar_kJ_per_mol": {"298 K": 13, "500 K": -17, "700 K": -46}, "D3(BJ)_dispersion's_part_of_PBE0's_value_kJ_per_mol": 11.8}, "the_broken_bond_in_PBE0-D3(BJ)": {"ligand": "PH3", "distances_Å": {"Al–P": 2.517}, "bond_order": 0.51, "relaxed_force_constant_N_per_m": 63, "ligand's_intrinsic_charge_e": 0.31, "ligand's_Bader_charge_e": 0.04, "electronic_energy_to_part_the_unrelaxed_fragments_kJ_per_mol": 100, "their_relaxation_afterwards_kJ_per_mol": {"the rest": -18, "the ligand": -7}}, "ceilings_on_the_rate": {"method": "A rough ceiling, as no path was searched: the equilibrium constant, times the rate at which the two products would rejoin if every collision of hard spheres 5 Å across did so, and at most kT/h. A barrier to rejoining, a change of spin or the need to line up makes the real rate lower, perhaps by powers of ten. It's the forward rate alone, in the high-pressure limit, so a small molecule at a reactor's pressure can be far slower, and a surface far faster. The rates aren't checked against measurements, and an error of 10 kJ/mol changes one 8-fold at 300 °C. The methods share their entropies, whose error can be tenfold too, and isn't in the spread.", "200 °C": {"log10_of_the_rate_per_s": {"ωB97M-V": 11.3, "PBE0-D3(BJ)": 10.0, "r²SCAN-D4": 10.5, "ωB97M(2)": 11.1, "CCSD(T)": 11.1}, "spread_across_methods_in_powers_of_ten": 1.3, "in_ωB97M-V": {"set_by": "the products' parting", "ΔH_kJ_per_mol": 54, "log10_of_the_prefactor_of_exp(−ΔH/RT)_per_s": 17.3}}, "300 °C": {"log10_of_the_rate_per_s": {"ωB97M-V": 12.3, "PBE0-D3(BJ)": 11.3, "r²SCAN-D4": 11.7, "ωB97M(2)": 12.2, "CCSD(T)": 12.2}, "spread_across_methods_in_powers_of_ten": 1.0, "in_ωB97M-V": {"set_by": "the products' parting", "ΔH_kJ_per_mol": 53, "log10_of_the_prefactor_of_exp(−ΔH/RT)_per_s": 17.1}}, "400 °C": {"log10_of_the_rate_per_s": {"ωB97M-V": 13.1, "PBE0-D3(BJ)": 12.2, "r²SCAN-D4": 12.5, "ωB97M(2)": 13.0, "CCSD(T)": 13.0}, "spread_across_methods_in_powers_of_ten": 0.9, "in_ωB97M-V": {"set_by": "the products' parting", "ΔH_kJ_per_mol": 51, "log10_of_the_prefactor_of_exp(−ΔH/RT)_per_s": 17.0}}}, "species": [{"species": "AlMeCl2(PH3)", "name": "dichloro(methyl)(phosphine)aluminium", "formula": "CH6AlCl2P", "spin": "singlet", "starts_relaxed": {"by the learned potential": 32, "by DFT, until clearly higher": 1}, "in_PBE0-D3(BJ)": {"bonds_to_the_centre": [{"ligand": "Me", "count": 1, "distances_Å": {"Al–C": 1.939}, "bond_order": 0.8, "relaxed_force_constant_N_per_m": 239, "ligand's_intrinsic_charge_e": -0.38}, {"ligand": "Cl", "count": 2, "distances_Å": {"Al–Cl": 2.13}, "bond_order": 0.84, "relaxed_force_constant_N_per_m": 209, "ligand's_intrinsic_charge_e": -0.42}, {"ligand": "PH3", "count": 1, "distances_Å": {"Al–P": 2.517}, "bond_order": 0.51, "relaxed_force_constant_N_per_m": 63, "ligand's_intrinsic_charge_e": 0.31}], "angles_degrees": {"C–Al–Cl": [119], "C–Al–P": [107], "Cl–Al–Cl": [114], "Cl–Al–P": [95]}, "centre's_charge_e": {"intrinsic": 0.91, "Bader": 2.36}, "dipole_moment_D": 5.05, "highest_filled_level_eV": -8.04, "orbital_gap_eV": 7.24, "zero_point_energy_kJ_per_mol": 172.7, "entropy_at_298_K_J_per_mol_K": 408, "strongest_harmonic_infrared_bands_[cm⁻¹,km/mol]": [[522, 100], [663, 81], [681, 69], [696, 85], [983, 42]], "atoms_Å": "Al 0.000 0.000 0.000; C -1.024 -1.327 0.974; H -2.097 -1.218 0.800; H -0.857 -1.220 2.050; H -0.731 -2.344 0.700; Cl 2.107 -0.253 -0.184; Cl -0.644 2.030 0.033; P -0.479 -0.349 -2.446; H -1.783 -0.177 -2.951; H -0.146 -1.566 -3.071; H 0.216 0.543 -3.282"}}, {"species": "AlMeCl2", "name": "dichloro(methyl)aluminium", "formula": "CH3AlCl2", "spin": "singlet", "starts_relaxed": {"by the learned potential": 24, "by DFT, until clearly higher": 3}, "in_PBE0-D3(BJ)": {"bonds_to_the_centre": [{"ligand": "Me", "count": 1, "distances_Å": {"Al–C": 1.927}, "bond_order": 0.84, "relaxed_force_constant_N_per_m": 249, "ligand's_intrinsic_charge_e": -0.35}, {"ligand": "Cl", "count": 2, "distances_Å": {"Al–Cl": 2.09}, "bond_order": 0.95, "relaxed_force_constant_N_per_m": 259, "ligand's_intrinsic_charge_e": -0.37}], "angles_degrees": {"C–Al–Cl": [121, 122], "Cl–Al–Cl": [116]}, "centre's_charge_e": {"intrinsic": 1.09, "Bader": 2.35}, "dipole_moment_D": 2.06, "highest_filled_level_eV": -8.89, "orbital_gap_eV": 7.95, "zero_point_energy_kJ_per_mol": 101.7, "entropy_at_298_K_J_per_mol_K": 343, "strongest_harmonic_infrared_bands_[cm⁻¹,km/mol]": [[421, 20], [569, 106], [664, 36], [701, 89], [720, 125]], "atoms_Å": "Al 0.000 0.000 0.000; C -1.059 0.596 1.495; H -0.999 -0.094 2.337; H -2.108 0.681 1.201; H -0.736 1.586 1.824; Cl 0.456 1.287 -1.582; Cl 0.739 -1.949 -0.143"}}, {"species": "PH3", "name": "phosphine", "formula": "H3P", "smiles": "P", "spin": "singlet"}], "run_times": ["search over shapes, conformers and spins, with the learned potential OrbMol-v2, 3 runs (4 to 11 atoms): 8 to 46 s each on 4 vCPUs (AMD EPYC).", "PBE0-D3(BJ) relaxations and vibrations, in the DFT code, 3 runs (4 to 11 atoms): 8 to 101 s each on 4 vCPUs (AMD EPYC).", "single points in four functionals, with PBE0's charges and bond orders, in the DFT code, 3 runs (4 to 11 atoms): 8 to 74 s each on 4 vCPUs (AMD EPYC).", "CCSD(T) in a triple-zeta basis, and MP2 in a quadruple-zeta one, in the DFT code (11 atoms): 35 s on 16 vCPUs (AMD EPYC).", "CCSD(T) in a triple-zeta basis, and MP2 in a quadruple-zeta one, in the DFT code (7 atoms): 20 s on 8 vCPUs (AMD EPYC).", "CCSD(T) in a triple-zeta basis, and MP2 in a quadruple-zeta one, in the DFT code (4 atoms): 4 s on 4 vCPUs (AMD EPYC).", "PBE0-D3(BJ) single points of the two unrelaxed fragments, in the DFT code (7 atoms): 8 s on 4 vCPUs (AMD EPYC)."]}